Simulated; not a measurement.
{"formula": "V3O7", "space_group": "C2/c", "property": "vacancy", "of": {"defect": "V vacancy", "charge": 0}, "method": {"name": "r²SCAN+U (U = 1 eV on V) supercell, relaxed in a fixed cell", "program": "dft", "known_error": ""}, "notes": ["Only the neutral defect was calculated, though in a crystal with a gap a charged one may cost less.", "An element's sites are numbered in the order in which the structure lists them.", "The remaining notes are on the crystal's structure and ground state.", "r²SCAN+U can choose the wrong magnetic order, or give one to a crystal that really has none.", "A U can give moments to a compound with one d electron that really has none, as it does the metal SrVO₃, and VO₂, whose ions really pair."], "caution": "The crystal's structure or ground state is in some doubt; see the notes after the results.", "values": {"formation_energy_with_its_atom_put_in_its_element_eV": null, "element_as": null, "change_of_net_moment_muB": null}, "structure": {"cell": {"a": 22.075, "b": 3.654, "c": 18.294, "beta": 95.71}, "sites": [["V", "4e", 0, 0.1915, 0.25], ["V", "8f", 0.0315, 0.2514, 0.4445], ["V", "8f", 0.1614, 0.2544, 0.2542], ["V", "8f", 0.1702, 0.2454, 0.6241], ["V", "8f", 0.195, 0.186, 0.4404], ["O", "4e", 0, 0.7455, 0.25], ["O", "8f", 0.0026, 0.2481, 0.1405], ["O", "8f", 0.0238, 0.2501, 0.9744], ["O", "8f", 0.0891, 0.251, 0.2668], ["O", "8f", 0.1019, 0.2442, 0.5906], ["O", "8f", 0.1058, 0.2461, 0.4362], ["O", "8f", 0.1722, 0.2467, 0.7311], ["O", "8f", 0.183, 0.2536, 0.1529], ["O", "8f", 0.1929, 0.2603, 0.9396], ["O", "8f", 0.204, 0.2517, 0.3349], ["O", "8f", 0.2137, 0.2528, 0.5483]], "relaxed_in": "r²SCAN+U (U = 1 eV on V)", "starting_structure": "a calculated one from the Materials Project"}, "ground_state": {"method": "r²SCAN+U", "program": "dft", "energy_above_hull_meV_per_atom": 1, "magnetic_order": "ferromagnetic", "kind_of_order_is_decided_in_this_method": false}, "notes_on_the_results": {"notes": ["Its energy isn't settled. With the atom put back, the supercell doesn't return to the crystal's state, but stays 0.70 eV above it. In a supercell of 180 atoms that repeats every 11.0 Å, the calculation gave 7.42 eV for the vacancy on V3, against V's fitted energy. Relaxed again without the vacancy, the supercell stays 0.70 eV above the undistorted crystal, so the vacancy is set against the undistorted one, with only 0.05 eV taken off for that. The cell's net moment changed by −5.00 μB. A lone vacancy's energy in this crystal may be very different, so nothing here counts as a value. A learned potential (PET-OMat) gave DFT its first guess. Five further starting structures for DFT, on one of the sites, had a new bond or two between the vacancy's anions, or one anion moved into the empty site. Those gave no clearly lower form.", "The remaining notes are on the crystal's structure and ground state.", "The magnetic order is undecided, since the lowest states are too close to rank with confidence.", "The gap depends on the order: in r²SCAN+U and on the same k-points, another state, with opposed spins and no net moment, has a gap that is 0.07 eV wider."]}, "run_times": {"this_property": ["Choice of a supercell: 2 s on 16 vCPUs (AMD EPYC).", "The learned potential PET-OMat, relaxations of a supercell with a vacancy (179 atoms, 5 defect positions): 16 min on 16 vCPUs (AMD EPYC).", "r²SCAN+U relaxation in a fixed cell, 22 runs (9 k-points, spin-polarised): from 22 min (179 atoms, 10 steps) to 61 min (179 atoms, 14 steps) on 16 vCPUs, summing to 14 h.", "r²SCAN+U relaxation in a fixed cell (179 atoms, 9 k-points, spin-polarised, 13 steps): 20 min on 32 vCPUs (AMD EPYC).", "r²SCAN+U single point, 4 runs (spin-polarised): from 70 s (60 atoms, 27 k-points) to 14 min (179 atoms, 24 k-points) on 16 vCPUs (AMD EPYC), summing to 32 min.", "r²SCAN+U single point (180 atoms, 24 k-points, spin-polarised): 13 min on 32 vCPUs (AMD EPYC).", "r²SCAN+U relaxation in a fixed cell, 6 runs (179 atoms, 9 k-points, spin-polarised): from 31 min (16 steps) to 1.7 h (28 steps) on 16 vCPUs (AMD EPYC), summing to 5.5 h.", "r²SCAN+U single point, 2 runs (179 atoms, 24 k-points, spin-polarised): 14 to 15 min each on 16 vCPUs (AMD EPYC).", "Together these used 346 vCPU-hours.", "Its runs, timed or not, include those on the perfect crystal, but not any shared ones behind its element's energy."]}}